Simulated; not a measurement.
{"formula": "Ca4Nb2O9", "space_group": "P2_1/c", "property": "point defect", "of": {"defect": "interstitial H"}, "method": {"name": "HSE06 supercell at one k-point, with the atoms held where r²SCAN left them after a search in PBEsol, and corrected for its size", "program": "VASP 6.6.1, with our DFT code for the band gap and the permittivities, and pydefect 0.10.1 for the correction", "known_error": "Hydrogen's levels were 0.09 eV from measured ones on average in eight semiconductors, though in wide gaps it came out deep where a shallow state is also seen."}, "notes": ["Charges from +1 to −1 were calculated, in a supercell of 120 atoms whose images lie 11.0 Å apart. There, at one mean-value k-point, away from Γ, VASP relaxed eleven defect structures with PBEsol, and then, with r²SCAN, the best at each charge that the defect held. A relaxation stops, often at its first step in the second functional, once it is predicted to gain under 4 meV more in the first or 8 meV in the second, and that gain is counted. One that runs out of steps may have up to 50 meV left. The size correction (after Kumagai and Oba) uses a static permittivity of 21 to 51 by axis.", "Only its likeliest places were calculated, so a lower one may have been missed. Only the nearest neighbours are listed, so longer bonds may be left out.", "In such a compound of Nb, HSE06's gap may be too wide as well as too narrow, and the levels' depths err with it.", "The remaining notes are on the crystal's structure and ground state.", "In a wide-gap oxide of Ti, V, Nb, Ta, Mo or W, the gap in r²SCAN is typically 0 to 15% below the measured edge of absorption, by our tests."], "structure": {"cell": {"a": 9.82, "b": 5.522, "c": 17.049, "beta": 123.98}, "sites": [["Ca", "2a", 0, 0, 0], ["Ca", "2d", 0.5, 0, 0.5], ["Ca", "4e", 0.0449, 0.0204, 0.3917], ["Ca", "4e", 0.2865, 0.5022, 0.7705], ["Ca", "4e", 0.3776, 0.0165, 0.0738], ["Nb", "4e", 0.1768, 0.5103, 0.3371], ["Nb", "4e", 0.3301, 0.5082, 0.1621], ["O", "4e", 0.0474, 0.7005, 0.7502], ["O", "4e", 0.1244, 0.616, 0.4246], ["O", "4e", 0.1714, 0.1699, 0.5515], ["O", "4e", 0.1995, 0.7019, 0.6291], ["O", "4e", 0.2232, 0.0926, 0.7342], ["O", "4e", 0.2636, 0.2096, 0.4026], ["O", "4e", 0.3798, 0.6778, 0.3989], ["O", "4e", 0.4435, 0.6183, 0.1066], ["O", "4e", 0.479, 0.2133, 0.2175]], "relaxed_in": "r²SCAN", "starting_structure": "a calculated one from the Materials Project"}, "values": {"host_band_gap_eV": 4.95, "stable_charges": [1, -1], "transition_levels": [{"charges": "+1/-1", "above_valence_band_eV": 4.28, "below_conduction_band_eV": 0.67}]}, "ground_state": {"method": "r²SCAN", "program": "our DFT code", "energy_above_hull_meV_per_atom": 0, "magnetic_order": "none"}, "notes_on_the_results": {"notes": ["VASP then ran HSE06 on four of the defect's structures and on the perfect cell, with the atoms held. Those are the states that were stable in r²SCAN or might become so, and the hybrid hasn't tested any other charge. The valence-band top is the perfect cell's highest level, moved by r²SCAN's step from its k-point to the true top, and the gap of 4.9 eV is HSE06's by our DFT code.", "As the Fermi level rises through the gap, the defect's charge goes from +1 to −1. (+1/−1) lies 4.28 eV above the valence-band top and 0.67 eV below the conduction-band bottom. It takes more than one electron at once (negative U), and there the charge 0 lies 0.11 eV higher.", "Counting from the valence-band top, the study from r²SCAN's energies, in the same gap, has (+1/−1) at 4.17 eV.", "At a charge of +1, it has 1 O at 0.99 Å. At a charge of −1, it has 1 Nb at 1.83 Å, 1 Ca at 2.11 Å and 2 O at 2.11 to 2.17 Å."]}, "run_times": {"this_property": ["Our DFT code, r²SCAN single point (60 atoms, 16 k-points): 16 s on 16 vCPUs (AMD EPYC).", "Our DFT code, HSE06 single point with band energies (60 atoms, 8 k-points, bands at 4 k-points): 5.8 min on 32 vCPUs (AMD EPYC).", "Our DFT code, r²SCAN single point with band energies (60 atoms, 30 k-points, bands at 4 k-points): 19 s on 16 vCPUs (AMD EPYC).", "Our DFT code, r²SCAN DFPT Γ-point phonons, permittivity and Born charges with their ground state (60 atoms, 16 k-points, further k-points of its own for the field's response): 6.7 min on 16 vCPUs (AMD EPYC).", "pydefect, finite-size charge corrections, 20 runs: 2 to 5 s each on 4 vCPUs (AMD EPYC), summing to 68 s.", "Its runs, timed or not, include those on the perfect crystal, and the semilocal search for the defect's structures."]}}